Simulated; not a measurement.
{"formula": "Pb2HfO6", "space_group": "P4_2/mnm", "property": "relaxed structure and formation energy", "method": {"name": "r²SCAN", "program": "dft", "known_error": "On oxides and halides in our tests, it missed measured formation enthalpies by 0.07 eV per atom and volumes by 1% on average. Its competing phases and elements may have used any of our builds. Put on one zero, their energies agreed within 0.13 meV per atom in nine of ten, but about one magnetic run in fifty ended in another state."}, "notes": ["A learned potential took the relaxation's first steps, and DFT finished it. No distortion of lower symmetry was looked for, except any that an order of spins or orbitals brings, so the crystal may be unstable against one.", "The values with spin–orbit coupling rest on a further run, with no atom moved. All the others leave it out. In our tests on four compounds of Pb, formation energies lay 0.12 eV per atom below measured enthalpies on average without the coupling, and 0.03 below with it.", "The hull is built from a list of measured and predicted phases of these elements, in the same method. Most of those were relaxed by a learned potential and then loosely by DFT, which in a few left the potential's cell as it was.", "In our tests the cohesive energies of 22 transition metals missed by 0.4 eV per atom on average, and a compound carries its elements' errors in proportion.", "Without spin–orbit coupling, which lowers free atoms of Tl, Pb, Bi and Po, the cohesive energy is too high.", "A label such as O1 counts that element's sites, in the structure's order.", "The formation energy is relative to fcc Pb, hcp Hf and O₂ molecules.", "Our list of phases has no other structure of this formula, so none was compared.", "The gap in r²SCAN is typically 20 to 30% too narrow, by our tests."], "values": {"formation_energy_eV_per_atom": -1.872, "energy_above_hull_meV_per_atom": 38, "cohesive_energy_eV_per_atom": 5.1, "band_gap_eV": 1.1, "gap_is_direct": true, "least_direct_gap_eV": 1.1, "density_g_per_cm3": 9.38, "volume_Å3_per_atom": 13.56, "magnetic_order": "none", "formation_energy_with_spin_orbit_eV_per_atom": -1.813, "band_gap_with_spin_orbit_eV": 1.14, "least_direct_gap_with_spin_orbit_eV": 1.14, "dimensions_of_bonding": 3, "is_polar": false, "nearest_neighbours_Å": {"Hf–O": 2.08, "Pb–O": 2.16}, "neighbours": {"Pb": "6 O (2 at 2.16, 2 at 2.18 and 2 at 2.19 Å) [PbO₆ octahedron, angles 75 to 103°]", "Hf": "6 O (2 at 2.08 and 4 at 2.09 Å) [HfO₆ octahedron, angles 79 to 101°]", "O1": "1 Hf at 2.08 Å and 2 Pb at 2.18 Å", "O2": "1 Hf at 2.09 Å and 2 Pb at 2.16 and 2.19 Å"}, "shortest_distances_of_other_pairs_Å": {"Pb–Pb": 3.33, "Pb–Hf": 3.36}, "lowest_mixture_of_other_formulas": [{"formula": "PbO2", "space_group": "P4_2/mnm", "share_of_atoms": 0.667, "formation_energy_eV_per_atom": -0.964, "structure_is_from": "the Materials Project"}, {"formula": "HfO2", "space_group": "P2_1/c", "share_of_atoms": 0.333, "formation_energy_eV_per_atom": -3.802, "structure_is_from": "the Materials Project"}], "energy_above_that_mixture_meV_per_atom": 38}, "structure": {"cell": {"a": 4.929, "c": 10.046}, "sites": [["Pb", "4e", 0, 0, 0.3343], ["Hf", "2a", 0, 0, 0], ["O", "4f", 0.2991, 0.2991, 0], ["O", "8j", 0.3093, 0.3093, 0.3391]], "relaxed_in": "r²SCAN", "before_relaxation": {"source": "a calculated one from the Alexandria database", "space_group": "P4_2/mnm", "cell": {"a": 4.992, "c": 10.136}, "sites": [["Pb", "4e", 0, 0, 0.3344], ["Hf", "2a", 0, 0, 0], ["O", "4f", 0.2975, 0.2975, 0], ["O", "8j", 0.3106, 0.3106, 0.3404]]}}, "notes_on_the_results": {"notes": ["Through its 6 O, Pb shares edges with 1 Pb and 1 Hf, and corners with 4 Pb (Pb–O–Pb 126°) and 4 Hf. Through its 6 O, Hf shares edges with 2 Pb, and corners with 8 Pb.", "The relaxed crystal is itself among the listed phases, one from Alexandria.", "No moments survive from a start with parallel spins.", "The band gap is direct, at Γ."]}, "run_times": {"relaxation_and_ground_state": ["The learned potential PET-MAD, first guess at the structure, which DFT may not use (18 atoms): 9 s on 4 vCPUs (Intel Xeon).", "r²SCAN single point, 3 runs (18 atoms): from 13 s (32 k-points) to 27 s (192 k-points) on 4 vCPUs (Intel Xeon), summing to 66 s.", "r²SCAN relaxation (18 atoms, 75 k-points, 5 steps): 21 s on 4 vCPUs (Intel Xeon).", "r²SCAN single point with band energies (18 atoms, 75 k-points, bands at 45 k-points): 13 s on 16 vCPUs (Intel Xeon).", "r²SCAN single point with band energies (18 atoms, 75 k-points, bands at 3 k-points): 16 s on 4 vCPUs (Intel Xeon).", "r²SCAN+SOC single point with band energies (18 atoms, 32 k-points, bands at 10 k-points): 18 s on 16 vCPUs (Intel Xeon).", "Together these used 16 vCPU-minutes."]}}